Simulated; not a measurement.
{"formula": "Ba3In2O6", "space_group": "I4/mmm", "property": "a calculation that gave no result", "of": {"calculation": "band gap's change with temperature"}, "method": {"name": "the non-adiabatic theory of Allen, Heine and Cardona, with r²SCAN's electrons and harmonic phonons from displaced atoms in a supercell", "program": "VASP 6.6.1, and our DFT code for the ground state and the response to a field"}, "notes": ["The remaining notes are on the crystal's structure and ground state.", "The gap of an oxide of Zn, Cd, In or tetravalent Sn in r²SCAN is often half the real one."], "structure": {"cell": {"a": 4.203, "c": 21.653}, "sites": [["Ba", "2a", 0, 0, 0], ["Ba", "4e", 0, 0, 0.1831], ["In", "4e", 0, 0, 0.3977], ["O", "4e", 0, 0, 0.3016], ["O", "8g", 0, 0.5, 0.084]], "relaxed_in": "r²SCAN", "starting_structure": "a measured one from the Crystallography Open Database"}, "ground_state": {"method": "r²SCAN", "program": "our DFT code", "energy_above_hull_meV_per_atom": 0, "magnetic_order": "none"}, "notes_on_the_results": {"notes": ["It wasn't started, since by our estimate this cell's run could outlast the 20 hours that we give one."]}}